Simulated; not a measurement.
{"formula": "RbAgPuTeSe2", "space_group": "P2_1/m", "property": "band gap", "method": {"name": "HSE06, without phonons or spin–orbit coupling", "program": "dft", "known_error": "In our tests HSE06 left no gap in two magnets that are measured to have one of about 1 eV or more."}, "notes": ["The calculation keeps the crystal's symmetry, so it could miss a gap that needs orbitals or charges to order, or atoms to pair.", "The remaining notes are on the crystal's structure and ground state.", "A partly filled 5f shell has several states in r²SCAN, and a calculation can end in one that is up to 0.1 eV per atom above the lowest, with another gap and another ranking of the magnetic orders. In our tests, r²SCAN's volumes for metals with moments on plutonium ran from 6% too small to 10% too large.", "The ground state's moments on plutonium are the spins alone, without the orbital moments that spin–orbit coupling brings. The real moments on plutonium, and their order, may be quite different, and in many such metals they vanish.", "DFT can miss strong correlation in the 5f bands of plutonium, so the real states at the Fermi level may be quite different.", "r²SCAN+rVV10 can give a metal moments that are too large, or that the real one lacks, and can choose the wrong order."], "caution": "The crystal's structure or ground state is in some doubt; see the notes after the results.", "structure": {"cell": {"a": 8.962, "b": 4.257, "c": 10.232, "beta": 107.96}, "sites": [["Rb", "2e", 0.2019, 0.25, 0.2294], ["Ag", "2e", 0.0775, 0.25, 0.591], ["Pu", "2e", 0.6752, 0.25, 0.1498], ["Te", "2e", 0.7433, 0.25, 0.4625], ["Se", "2e", 0.1199, 0.25, 0.8626], ["Se", "2e", 0.5431, 0.25, 0.8583]], "relaxed_in": "r²SCAN+rVV10", "starting_structure": "a calculated one from the Open Quantum Materials Database"}, "values": {"band_gap_eV": 0.0}, "ground_state": {"method": "r²SCAN+rVV10", "program": "dft", "energy_above_hull_meV_per_atom": 19, "band_gap_eV": 0.0, "band_gap_with_spin_orbit_eV": 0.0, "magnetic_order": "ferromagnetic", "kind_of_order_is_decided_in_this_method": false}, "notes_on_the_results": {"notes": ["Neither spin has a gap at the Fermi level in HSE06.", "The remaining notes are on the crystal's structure and ground state.", "The magnetic order is undecided, since the lowest states are too close to rank with confidence.", "Relaxing the crystal in its magnetic order failed or led to another order, so its structure is not its own minimum.", "A distortion to a lower symmetry shifts atoms by up to 0.03 Å, which is averaged out in the structure that is given."]}, "run_times": {"this_property": ["HSE06 single point with band energies (12 atoms, 48 k-points, bands at 10 k-points, spin-polarised): 51 min on 32 vCPUs (Intel Xeon).", "PBEsol+U single point, 4 runs (12 atoms, 8 k-points, spin-polarised): 16 s to 6.0 min each on 4 vCPUs (Intel Xeon), summing to 11 min.", "PBEsol+U search for the lowest filling of the orbitals (12 atoms, 8 k-points, spin-polarised, light settings): 5.8 min on 4 vCPUs (Intel Xeon).", "HSE06 single point with band energies, with its SCF unconverged, 6 runs (12 atoms, 48 k-points, bands at 10 k-points, spin-polarised): 87 s to 7.2 min each on 32 vCPUs, summing to 24 min.", "Together these used 41 vCPU-hours."]}}